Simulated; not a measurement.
{"formula": "Na2Al2SeS3", "space_group": "C2", "property": "spin–orbit splittings at the band edges", "method": {"name": "r²SCAN with spin–orbit coupling", "program": "dft", "known_error": "In our tests on 11 semiconductors with no atom heavier than tellurium, r²SCAN's split-off energies were typically 5% under the measured ones (in Carrier and Wei, arXiv:cond-mat/0403409), while its gaps are usually too narrow, and its spin splittings have had only one test against measurement (Sakano et al., arXiv:1205.3005)."}, "notes": ["The bands, and so the gap, were made self-consistent with spin–orbit coupling, with no atom moved.", "Coordinates of k are in the reciprocal axes of the conventional cell.", "The remaining notes are on the crystal's structure and ground state.", "The gap in r²SCAN is typically 20 to 30% too narrow, by our tests."], "values": {"r²SCAN_gap_without_the_coupling_eV": 4.02, "r²SCAN_gap_with_the_coupling_eV": 4.01, "valence_top_at": "near k = (0.89, 0, −0.47)", "conduction_bottom_at": "Γ", "valence_spin_splitting_meV": 23, "valence_spin_splitting_coefficient_α_eV_Å": 0.19, "conduction_spin_splitting_meV": 0, "conduction_spin_splitting_coefficient_α_eV_Å": "under 0.05"}, "structure": {"cell": {"a": 11.115, "b": 6.315, "c": 6.401, "beta": 123.63}, "sites": [["Na", "4c", 0.1364, 0, 0.8782], ["Al", "4c", 0.1281, 0.4823, 0.3838], ["Se", "2a", 0, 0.6776, 0], ["S", "2b", 0, 0.3, 0.5], ["S", "4c", 0.2498, 0.7333, 0.6801]], "relaxed_in": "r²SCAN", "starting_structure": "a calculated one from the Open Quantum Materials Database"}, "ground_state": {"method": "r²SCAN", "program": "dft", "energy_above_hull_meV_per_atom": 3, "magnetic_order": "none"}, "notes_on_the_results": {"notes": ["Without the coupling, neither edge is a threefold level that lies clear of the other bands, so no split-off energy is given.", "Spins at the valence edge: the band's two branches lie 23 meV apart. The edge lies 0.064 Å⁻¹ from the zone-boundary point k = (1, 0, −0.5), where time reversal makes them meet, and 7.3 meV higher than the band there. Near that point they part by 2αk, with a linear coefficient α of 0.19 eV Å roughly along [2 0 1] and next to nothing across it. The spins keep mostly to one axis, roughly along [0 0 1]. Their component along it makes up 95% of their squared length, with each direction of k weighted by its splitting squared. Rashba's pattern makes up 33% of the spins' squared length, with the same weights.", "Spins at the conduction edge: the band's two branches lie within 1 meV of each other. Near Γ they have no splitting that is linear in k, or one with a coefficient under 0.05 eV Å. The fit gives about 0.021, which is too small to be resolved here."]}, "run_times": {"this_property": ["r²SCAN+SOC single point with band energies (8 atoms, 48 k-points, with a search for the band edges over many further k-points): 31 s on 16 vCPUs (Intel Xeon)."]}}